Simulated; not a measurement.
{"material": "amorphous La₀.₈Ta₀.₂O₁.₇ on GaN", "family": "amorphous insulators on GaN and silicon carbide", "design": {"channel": "GaN", "host": "La", "guest": "Ta", "share": 0.2, "nitrogen": 0}, "what": "band alignment of amorphous La₀.₈Ta₀.₂O₁.₇ on GaN(0001)", "method": "The line-up is the mean of 10 stacks in r²SCAN, and the insulator's edges are the median of 6 vibrating cells in dielectric-dependent PBE0. All were quenched with the learned potential PET-MAD. The channel's edges are HSE06's, with spin–orbit coupling. The code is our DFT code, but for the channel's lattice and spin–orbit shift and the permittivity, which are VASP's. The interfaces are abrupt, with no interlayer. A stack has a gap if r²SCAN gives it over 0.3 eV at its one k-point. The others are averaged in, and the barriers are unsound if they are the majority. The optical permittivity is from r²SCAN in VASP.", "check_against_measurements": {"summary": "Barriers for holes were compared with 18 photoemission values from three groups, mostly of simple oxides on GaN. A change of insulator within one group's values was 0.63 eV off, against 1.03 eV for predicting no change, but among the metal oxides alone it was hardly better than predicting no change. Barriers for electrons failed the same check (1.6 eV off, no better than no change), and oxynitrides, the interface's own dipole and the other properties are unchecked.", "properties": {"barrier for holes": {"bar": "missed, with an error in a change of 0.63 eV, where 0.5 was allowed and predicting no change gives 1.03", "least_change_taken_as_resolved": "0.65 eV"}}, "failed": {"barrier for electrons": "an error in a change of 1.63 eV, against a bar of 0.50 and 1.60 for predicting no change"}}, "known_limit": "Against 12 measured cases on GaN and SiC, ten of this method's conduction edges were within about 0.8 eV, as often high as low. MgO's was about 3 eV too low, and that of an oxide of Al and Ti 1.5 eV too high. So a change in the barrier for electrons between insulators was no better than predicting none.", "caveats": ["By our own rule, a cell is partly crystallised if its cations' strongest Bragg peak is over half a perfect crystal's. Glassy ones have 0.15 to 0.4 of it, and some lie between.", "The hybrid's gaps of these glasses can miss those of real films by about 2 eV either way. Silica's is 9.9 eV against a measured 8.9 (Afanas'ev and Stesmans, 2000), and MgO's barriers on GaN are 2.3 eV for holes and 0.1 for electrons, against a measured 1.2 and 2.8 (Supardan and colleagues, 2019)."], "against_photoemission": "This very pair wasn't compared. In the check's La₂O₃ on GaN, the barrier for holes is 0.97 eV below one group's measured value. This design may miss by another amount.", "percent_of_stacks_with_a_gap": 100.0, "channel_gap_ev": 3.154, "values": {"electron_barrier_ev": 1.8, "hole_barrier_ev": 0.531, "insulator_gap_ev": 5.484, "density_g_cm3": 6.634, "optical_permittivity": 4.224}, "standard_errors_of_sampling": {"electron_barrier_ev": 0.131, "hole_barrier_ev": 0.087, "insulator_gap_ev": 0.103, "density_g_cm3": 0.084, "optical_permittivity": 0.063}, "partly_crystallised_but_counted_with_the_rest": {"stacks": "0 of 10", "cells_of_the_glass": "2 of 6"}, "definitions": "The barrier for holes is the channel's valence edge less the insulator's, and that for electrons is the insulator's conduction edge less the channel's. By our own rule, the glass's valence edge passes over one filled level for every 20 anions, which in oxides usually puts it 0.2 to 0.7 eV under the highest, and with nitrogen can put it further. Its conduction edge passes over up to as many empty levels that are spread over fewer than ten atoms.", "run_times": ["r²SCAN and HSE06 on the channel's crystal in our DFT code (4 atoms): 11 s on 16 vCPUs (Intel Xeon).", "melt, quench and vibrations of the glass with PET-MAD, 6 runs (92 atoms): 777 to 932 s each on 4 vCPUs (Intel Xeon).", "r²SCAN relaxation of the glass in our DFT code, 6 runs (92 atoms): 192 to 1,017 s each on 16 vCPUs (AMD EPYC, Intel Xeon).", "levels of the glass in our DFT code, once with HSE06 and twice with dielectric-dependent PBE0, 6 runs (92 atoms): 218 to 322 s each on 16 vCPUs (AMD EPYC).", "melt and quench of the insulator on the channel with PET-MAD, 10 runs (274 atoms): 788 to 3,879 s each on 16 vCPUs (AMD EPYC, Intel Xeon).", "r²SCAN relaxation of the stack in our DFT code, 10 runs (364 atoms): 490 to 1,588 s each on 16 vCPUs (AMD EPYC, Intel Xeon)."]}